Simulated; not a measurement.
{"formula": "RbCdAuS2", "space_group": "Pcca", "property": "electric field gradients and quadrupole couplings", "method": {"name": "r²SCAN+rVV10", "program": "dft", "known_error": "These runs use's own PAW data, which differ from the ground state's."}, "notes": ["The gradients are for atoms at rest. Vzz is the tensor's principal value of largest size. A coupling is the size of eQVzz/h, for the isotope's tabulated quadrupole moment Q (Stone, IAEA, INDC(NDS)-0833, 2021).", "Spin–orbit coupling is left out, which can move the gradients at and beside Au. In our tests it moved some heavy elements' by next to nothing, and Bi's in Bi₂Se₃ by over half.", "The remaining notes are on the crystal's structure and ground state.", "The gap in r²SCAN+rVV10 is typically 20 to 30% too narrow, by our tests."], "values": {"sites": {"Rb": {"Vzz_1e21_V_per_m2": 2.96, "asymmetry": 0.02, "isotope": "87Rb", "quadrupole_coupling_size_MHz": 9.55, "highest_NQR_line_MHz": 4.78}, "Cd": {"Vzz_1e21_V_per_m2": 8.29, "asymmetry": 0.05}, "Au": {"Vzz_1e21_V_per_m2": -55.5, "asymmetry": 0.28, "Vzz_axis": "towards a neighbouring S", "isotope": "197Au", "quadrupole_coupling_size_MHz": 734, "highest_NQR_line_MHz": 372}, "S": {"Vzz_1e21_V_per_m2": 5.25, "asymmetry": 0.06, "isotope": "33S", "quadrupole_coupling_size_MHz": 8.81, "highest_NQR_line_MHz": 4.41}}}, "structure": {"cell": {"a": 13.787, "b": 5.622, "c": 6.868}, "sites": [["Rb", "4c", 0, 0.2866, 0.25], ["Cd", "4d", 0.25, 0, 0.0903], ["Au", "4e", 0.25, 0.5, 0.3461], ["S", "8f", 0.1343, 0.2019, 0.8418]], "relaxed_in": "r²SCAN+rVV10", "starting_structure": "a measured one from the Crystallography Open Database"}, "ground_state": {"method": "r²SCAN+rVV10", "program": "dft", "energy_above_hull_meV_per_atom": 3, "magnetic_order": "none"}, "notes_on_the_results": {"notes": ["By Löwdin's projections in the DFT code, Au's d orbitals hold 9.69 electrons, and dxy + dx²−y² − (dxz + dyz)/2 − dz² is +0.25, with z along the axis of Vzz. These counts move charge from anions to cations, so they compare only between sites with like neighbours, and to about 0.03 electron. A positive imbalance makes Vzz more positive, but uneven p orbitals, which aren't counted, often outweigh it.", "The gradient at Au is less sure than the known error says. Those of linear gold(I) were 11 to 38% too small, and those of square-planar gold(III) up to 1.9 mm/s off, most of all where the measured one is near zero."]}, "run_times": {"this_property": ["r²SCAN+rVV10 single point with electric field gradients (20 atoms, 80 k-points): 56 s on 4 vCPUs (Intel Xeon).", "r²SCAN+rVV10 single point (20 atoms, 80 k-points): 19 s on 16 vCPUs (AMD EPYC).", "Together these used 8.8 vCPU-minutes."]}}